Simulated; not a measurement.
{"formula": "MoN", "space_group": "P6_3mc", "property": "core-level shift in X-ray photoemission", "of": {"line": "N 1s", "reference": "TiN, in space group 225"}, "method": {"name": "r²SCAN without spin–orbit coupling, with a core electron lifted to the Fermi level on one atom in a supercell of 96 atoms, and the valence electrons relaxed (ΔSCF). Our own script subtracts the reference crystal's result", "program": "VASP 6.6.1", "known_error": "In our tests on 43 lines of metals it missed the measured shifts by 0.3 eV on average, and Pd's and Pt's in intermetallics were about 0.6 too high."}, "notes": ["The sites of N are numbered as the structure lists them, and a value without a site is the mean over its atoms.", "A positive shift is a higher binding energy than the reference's. The initial-state part is from the level's depth in the ground state, and the screening part is positive where the hole is screened less well than in the reference. Satellites, vibrations and surfaces are left out.", "The level's depth is from the crystal's own cell, and the screening part from two runs of the supercell with the same settings, with the hole and without. There the hole's atom is a species of its own, and the others may have softer PAW files.", "The reference was calculated at its measured structure."], "values": {"binding_energy_from_the_fermi_level_eV": 397.52, "binding_energy_shift_eV": 0.35, "initial_state_part_eV": 0.49, "screening_part_eV": -0.14, "binding_energy_from_the_fermi_level_by_site_eV": {"N1": 397.39, "N2": 397.56}, "binding_energy_shift_by_site_eV": {"N1": 0.22, "N2": 0.39}, "initial_state_part_by_site_eV": {"N1": 0.33, "N2": 0.54}, "screening_part_by_site_eV": {"N1": -0.11, "N2": -0.15}, "counted_from": "the Fermi level", "reference_counted_from": "the Fermi level"}, "structure": {"cell": {"a": 5.737, "c": 5.638}, "sites": [["Mo", "2a", 0, 0, 0], ["Mo", "6c", 0.4858, 0.5142, 0.0066], ["N", "2b", "1/3", "2/3", 0.7313], ["N", "6c", 0.1665, 0.8335, 0.263]], "relaxed_in": "r²SCAN", "starting_structure": "a measured one from the Crystallography Open Database"}, "ground_state": {"method": "r²SCAN", "program": "our DFT code", "energy_above_hull_meV_per_atom": 33, "magnetic_order": "none"}, "run_times": {"this_property": ["VASP, r²SCAN ground state with its core levels, 2 runs: 46 s (2 atoms, 22×22×22 k-mesh) and 3.5 min (16 atoms, 9×9×9 k-mesh) on 16 vCPUs.", "VASP, r²SCAN ΔSCF core-level binding energy from a ground state and a core-hole run, 3 runs: from 6.1 min (54 atoms, 4×4×4 k-mesh) to 24 min (96 atoms, 48 k-points) on 16 vCPUs (AMD EPYC), summing to 53 min.", "Together these used 15 vCPU-hours.", "Its runs, timed or not, include those on its reference."]}}